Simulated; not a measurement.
{"series": "Ions by the loss of H from SiH2(SiH3)ₙ, in the gas", "what_changes": "the number of SiH3 ligands, n", "about": "These values are gathered from the members' own records, and the series may have further members that aren't given here. A pair of members is compared in the methods that have both. The methods disagree on it if two put it in opposite orders, each by more than any stated margin, and it's otherwise too close to tell if one is within that margin. Signs are counted likewise. A percentage is null where the mean size is within the margin. Agreement between methods doesn't show that they're right.", "quantities": [{"quantity": "the threshold at 0 K of dissociative attachment, with the electron on what is lost, in eV", "methods_and_checks": ["A threshold is the least energy that an electron has to bring for the parts at rest, with no barrier or resonance calculated, and a negative one means that the step gives out energy. Single points in PySCF, in a triple-zeta basis with diffuse functions (quadruple zeta for CCSD(T)), on ωB97X-D3(BJ) structures, with a shared spin–orbit shift and, unless the value is vertical, zero-point energy. A member may never have been made. Each ion has the lowest form that any start reached. Other isomers weren't searched for, and may lie lower. Thresholds of attachment aren't checked against measurements."], "members": [{"member": "e⁻ + SiH2 → SiH + H⁻", "ωB97M-V": 2.52, "PBE0-D3(BJ)": 2.5, "r²SCAN-D4": 2.43, "B2GP-PLYP-D3(BJ)": 2.63, "CCSD(T)": 2.52}, {"member": "e⁻ + Si2H5 → SiH3SiH + H⁻", "ωB97M-V": 2.15, "PBE0-D3(BJ)": 2.52, "r²SCAN-D4": 2.6, "B2GP-PLYP-D3(BJ)": 2.53, "CCSD(T)": 2.29}, {"member": "e⁻ + Si3H8 → SiH(SiH3)2 + H⁻", "ωB97M-V": 2.92, "PBE0-D3(BJ)": 2.9, "r²SCAN-D4": 2.8, "B2GP-PLYP-D3(BJ)": 3.07, "CCSD(T)": 2.95}], "agreement": {"margin": 0.05, "all methods": {"on_each_member's_sign": {"agree": 3, "disagree": 0}, "on_each_pair's_order": {"agree": 2, "disagree": 1}}, "PBE0-D3(BJ) against ωB97M-V": {"on_each_member's_sign": {"agree": 3, "disagree": 0}, "on_each_pair's_order": {"agree": 2, "disagree": 0, "too_close_to_tell": 1}, "mean_difference": 0.11, "mean_absolute_difference_as_percent_of_the_mean_size": 5.4, "mean_absolute_difference_in_changes_between_members_as_percent_of_their_mean_size": 50.6}, "r²SCAN-D4 against ωB97M-V": {"on_each_member's_sign": {"agree": 3, "disagree": 0}, "on_each_pair's_order": {"agree": 2, "disagree": 1}, "mean_difference": 0.08, "mean_absolute_difference_as_percent_of_the_mean_size": 8.7, "mean_absolute_difference_in_changes_between_members_as_percent_of_their_mean_size": 74.0}, "B2GP-PLYP-D3(BJ) against ωB97M-V": {"on_each_member's_sign": {"agree": 3, "disagree": 0}, "on_each_pair's_order": {"agree": 3, "disagree": 0}, "mean_difference": 0.213, "mean_absolute_difference_as_percent_of_the_mean_size": 8.4, "mean_absolute_difference_in_changes_between_members_as_percent_of_their_mean_size": 35.1}, "CCSD(T) against ωB97M-V": {"on_each_member's_sign": {"agree": 3, "disagree": 0}, "on_each_pair's_order": {"agree": 3, "disagree": 0}, "mean_difference": 0.0567, "mean_absolute_difference_as_percent_of_the_mean_size": 2.2, "mean_absolute_difference_in_changes_between_members_as_percent_of_their_mean_size": 18.2}}}, {"quantity": "the threshold at 0 K of dissociative ionisation, in eV", "methods_and_checks": ["A threshold is the least energy that an electron has to bring for the parts at rest, with no barrier or resonance calculated, and a negative one means that the step gives out energy. Single points in PySCF, in a triple-zeta basis with diffuse functions (quadruple zeta for CCSD(T)), on ωB97X-D3(BJ) structures, with a shared spin–orbit shift and, unless the value is vertical, zero-point energy. A member may never have been made. Each ion has the lowest form that any start reached. Other isomers weren't searched for, and may lie lower. The check that follows covers only the members that are marked as within it. On 16 measured thresholds of dissociative ionisation (of halomethanes, three hydrides and three carbonyls), ωB97M-V is off by a mean of 0.25 eV (2.1%), which passes the limit of 3% that was set beforehand, as do its trends."], "members": [{"member": "e⁻ + SiH2 → SiH⁺ + H + 2 e⁻", "ωB97M-V": 11.01, "PBE0-D3(BJ)": 11.16, "r²SCAN-D4": 11.31, "B2GP-PLYP-D3(BJ)": 11.01, "CCSD(T)": 11.16}, {"member": "e⁻ + Si2H5 → SiH3SiH⁺ + H + 2 e⁻", "ωB97M-V": 11.16, "PBE0-D3(BJ)": 11.25, "r²SCAN-D4": 11.38, "B2GP-PLYP-D3(BJ)": 11.16, "CCSD(T)": 11.32}, {"member": "e⁻ + Si3H8 → SiH(SiH3)2⁺ + H + 2 e⁻", "ωB97M-V": 10.94, "PBE0-D3(BJ)": 10.94, "r²SCAN-D4": 11.05, "B2GP-PLYP-D3(BJ)": 10.88, "CCSD(T)": 11.05}], "agreement": {"margin": 0.05, "all methods": {"on_each_member's_sign": {"agree": 3, "disagree": 0}, "on_each_pair's_order": {"agree": 3, "disagree": 0}}, "PBE0-D3(BJ) against ωB97M-V": {"on_each_member's_sign": {"agree": 3, "disagree": 0}, "on_each_pair's_order": {"agree": 3, "disagree": 0}, "mean_difference": 0.08, "mean_absolute_difference_as_percent_of_the_mean_size": 0.7, "mean_absolute_difference_in_changes_between_members_as_percent_of_their_mean_size": 68.2}, "r²SCAN-D4 against ωB97M-V": {"on_each_member's_sign": {"agree": 3, "disagree": 0}, "on_each_pair's_order": {"agree": 3, "disagree": 0}, "mean_difference": 0.21, "mean_absolute_difference_as_percent_of_the_mean_size": 1.9, "mean_absolute_difference_in_changes_between_members_as_percent_of_their_mean_size": 86.4}, "B2GP-PLYP-D3(BJ) against ωB97M-V": {"on_each_member's_sign": {"agree": 3, "disagree": 0}, "on_each_pair's_order": {"agree": 3, "disagree": 0}, "mean_difference": -0.02, "mean_absolute_difference_as_percent_of_the_mean_size": 0.2, "mean_absolute_difference_in_changes_between_members_as_percent_of_their_mean_size": 27.3}, "CCSD(T) against ωB97M-V": {"on_each_member's_sign": {"agree": 3, "disagree": 0}, "on_each_pair's_order": {"agree": 3, "disagree": 0}, "mean_difference": 0.14, "mean_absolute_difference_as_percent_of_the_mean_size": 1.3, "mean_absolute_difference_in_changes_between_members_as_percent_of_their_mean_size": 22.7}}}, {"quantity": "the threshold at 0 K of dissociative attachment, with the electron on what remains, in eV", "methods_and_checks": ["A threshold is the least energy that an electron has to bring for the parts at rest, with no barrier or resonance calculated, and a negative one means that the step gives out energy. Single points in PySCF, in a triple-zeta basis with diffuse functions (quadruple zeta for CCSD(T)), on ωB97X-D3(BJ) structures, with a shared spin–orbit shift and, unless the value is vertical, zero-point energy. A member may never have been made. Each ion has the lowest form that any start reached. Other isomers weren't searched for, and may lie lower. Thresholds of attachment aren't checked against measurements."], "members": [{"member": "e⁻ + SiH2 → SiH⁻ + H", "ωB97M-V": 2.15, "PBE0-D3(BJ)": 1.74, "r²SCAN-D4": 1.65, "B2GP-PLYP-D3(BJ)": 2.0, "CCSD(T)": 2.0}, {"member": "e⁻ + Si2H5 → SiH3SiH⁻ + H", "ωB97M-V": 1.38, "PBE0-D3(BJ)": 1.34, "r²SCAN-D4": 1.38, "B2GP-PLYP-D3(BJ)": 1.47, "CCSD(T)": 1.4}, {"member": "e⁻ + Si3H8 → SiH(SiH3)2⁻ + H", "ωB97M-V": 1.45, "PBE0-D3(BJ)": 1.39, "r²SCAN-D4": 1.41, "B2GP-PLYP-D3(BJ)": 1.53, "CCSD(T)": 1.5}], "agreement": {"margin": 0.05, "all methods": {"on_each_member's_sign": {"agree": 3, "disagree": 0}, "on_each_pair's_order": {"agree": 2, "disagree": 0, "too_close_to_tell": 1}}, "PBE0-D3(BJ) against ωB97M-V": {"on_each_member's_sign": {"agree": 3, "disagree": 0}, "on_each_pair's_order": {"agree": 2, "disagree": 0, "too_close_to_tell": 1}, "mean_difference": -0.17, "mean_absolute_difference_as_percent_of_the_mean_size": 10.2, "mean_absolute_difference_in_changes_between_members_as_percent_of_their_mean_size": 48.1}, "r²SCAN-D4 against ωB97M-V": {"on_each_member's_sign": {"agree": 3, "disagree": 0}, "on_each_pair's_order": {"agree": 2, "disagree": 0, "too_close_to_tell": 1}, "mean_difference": -0.18, "mean_absolute_difference_as_percent_of_the_mean_size": 10.8, "mean_absolute_difference_in_changes_between_members_as_percent_of_their_mean_size": 64.9}, "B2GP-PLYP-D3(BJ) against ωB97M-V": {"on_each_member's_sign": {"agree": 3, "disagree": 0}, "on_each_pair's_order": {"agree": 3, "disagree": 0}, "mean_difference": 0.00667, "mean_absolute_difference_as_percent_of_the_mean_size": 6.4, "mean_absolute_difference_in_changes_between_members_as_percent_of_their_mean_size": 31.2}, "CCSD(T) against ωB97M-V": {"on_each_member's_sign": {"agree": 3, "disagree": 0}, "on_each_pair's_order": {"agree": 3, "disagree": 0}, "mean_difference": -0.0267, "mean_absolute_difference_as_percent_of_the_mean_size": 4.4, "mean_absolute_difference_in_changes_between_members_as_percent_of_their_mean_size": 26.0}}}]}